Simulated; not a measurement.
{"formula": "CaP2O6", "space_group": "Cc", "property": "second-order optical susceptibility", "method": {"name": "r²SCAN perturbation theory to third order, for the electrons at low frequency with the ions held", "program": "The DFT code, with our own scripts for the figures over directions", "known_error": "In our tests on 17 crystals with gaps over 1.5 eV in r²SCAN, a main entry was typically 15% from the one measured with infrared light and at worst 3 times it, in NaNO₂, and small entries were far rougher."}, "notes": ["The response has local fields but no excitons, and keeps r²SCAN's own gap, which is about 6.5 eV on its k-mesh, though a mesh can miss the band edges.", "d is half of χ⁽²⁾, in Voigt's notation with x along a, y along b and z normal to both. Symmetry, and Kleinman's at low frequency, gives the entries that aren't listed, and all change sign in the inverted crystal.", "A powder's d is Kurtz and Perry's root mean square over orientations, which ignores phase matching. The largest d is a size, without its sign.", "Miller's ratio is the powder's d over the cube of the mean linear susceptibility.", "A direction in square brackets is a lattice vector's.", "The remaining notes are on the crystal's structure and ground state.", "The gap in r²SCAN is typically 20 to 30% too narrow, by our tests."], "values": {"powder_d_pm_per_V": 0.1, "largest_d_with_pump_and_harmonic_polarised_alike_pm_per_V": 0.22, "light_polarised_for_that_d": "along [1 0 −1]", "d_pm_per_V": {"d13": -0.09, "d11": -0.08, "d33": 0.07, "d31": 0.06, "d12": 0.06, "d32": 0.04}, "refractive_indices_for_light_polarised": {"at θ = 5° from z and φ = 180° from x": 1.577, "at θ = 85° from z and φ = 0° from x": 1.581, "along b": 1.589}, "miller_ratio_pm_per_V": 0.03}, "measured": ["Measured on CaP2O6 (phase not stated): refractive index 1.595 (at 589 nm, in the basal plane, uniaxial form)."], "structure": {"cell": {"a": 9.571, "b": 9.497, "c": 10.398, "beta": 93.37}, "sites": [["Ca", "4a", 0, 0.008, 0], ["Ca", "4a", 0.1739, 0.3197, 0.4835], ["P", "4a", 0.1836, 0.3122, 0.9131], ["P", "4a", 0.3776, 0.0138, 0.5965], ["P", "4a", 0.4126, 0.2676, 0.7495], ["P", "4a", 0.4378, 0.2337, 0.2435], ["O", "4a", 0.0275, 0.1778, 0.3404], ["O", "4a", 0.0656, 0.3578, 0.8064], ["O", "4a", 0.1259, 0.215, 0.0074], ["O", "4a", 0.2446, 0.0808, 0.5447], ["O", "4a", 0.26, 0.4433, 0.9535], ["O", "4a", 0.2839, 0.2179, 0.8285], ["O", "4a", 0.3368, 0.1081, 0.1954], ["O", "4a", 0.3612, 0.3631, 0.6422], ["O", "4a", 0.3682, 0.3155, 0.3442], ["O", "4a", 0.4607, 0.1214, 0.6945], ["O", "4a", 0.4809, 0.0404, 0.0087], ["O", "4a", 0.4937, 0.311, 0.1324]], "relaxed_in": "r²SCAN", "starting_structure": "a measured one from the Crystallography Open Database"}, "ground_state": {"method": "r²SCAN", "program": "dft", "energy_above_hull_meV_per_atom": 0, "magnetic_order": "none"}, "run_times": {"this_property": ["r²SCAN DFPT Raman tensors and χ⁽²⁾ with their ground state (36 atoms, 18 k-points, further k-points of its own for the field's response): 3.4 min on 16 vCPUs (Intel Xeon)."]}}